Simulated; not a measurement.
{"material": "amorphous Hf₀.₉Zn₀.₁O₁.₁₆N₀.₅ on 4H-SiC", "family": "amorphous insulators on GaN and silicon carbide", "design": {"channel": "4H-SiC", "host": "Hf", "guest": "Zn", "share": 0.1, "nitrogen": 0.3}, "what": "one periodic stack of amorphous Hf₀.₉Zn₀.₁O₁.₁₆N₀.₅ and 4H-SiC(0001), with two interfaces", "formula": "Hf34Zn4C120H24N22O51Si120", "method": "Quenched from the melt with the learned potential PET-MAD, and partly relaxed in r²SCAN with the channel's inner planes held. The barriers use this stack's line-up, HSE06 edges for the channel, and dielectric-dependent PBE0 edges for the vibrating glass. The channel is two mirrored halves, whose backs are capped with hydrogen and face each other across a gap.", "check_against_measurements": {"summary": "Barriers for holes were compared with 18 photoemission values from three groups, mostly of simple oxides on GaN. A change of insulator within one group's values was 0.63 eV off, against 1.03 eV for predicting no change, but among the metal oxides alone it was hardly better than predicting no change. Barriers for electrons failed the same check (1.6 eV off, no better than no change), and oxynitrides, the interface's own dipole and the other properties are unchecked.", "properties": {"barrier for holes": {"bar": "missed, with an error in a change of 0.63 eV, where 0.5 was allowed and predicting no change gives 1.03", "least_change_taken_as_resolved": "0.65 eV"}}, "failed": {"barrier for electrons": "an error in a change of 1.63 eV, against a bar of 0.50 and 1.60 for predicting no change"}}, "known_limit": "Against 12 measured cases on GaN and SiC, ten of this method's conduction edges were within about 0.8 eV, as often high as low. MgO's was about 3 eV too low, and that of an oxide of Al and Ti 1.5 eV too high. So a change in the barrier for electrons between insulators was no better than predicting none.", "caveats": ["By our own rule, a cell is partly crystallised if its cations' strongest Bragg peak is over half a perfect crystal's. Glassy ones have 0.15 to 0.4 of it, and some lie between.", "The hybrid's gaps of these glasses can miss those of real films by about 2 eV either way. Silica's is 9.9 eV against a measured 8.9 (Afanas'ev and Stesmans, 2000), and MgO's barriers on GaN are 2.3 eV for holes and 0.1 for electrons, against a measured 1.2 and 2.8 (Supardan and colleagues, 2019)."], "against_photoemission": "This very pair wasn't compared. In the check's HfO₂ on 4H-SiC, the insulator's conduction edge over the channel's valence edge is 0.23 eV above one group's measured value, and the barrier for holes is 0.57 eV above one group's measured value. Nitrogen moves the valence edge, and this design may miss by another amount.", "quench_ps": 13.8, "partly_crystallised": false, "strongest_bragg_peak_of_the_cations": 0.479, "barriers_ev": {"electrons": 0.127, "holes": 1.046}, "r2scan_gap_at_one_k_point_ev": 2.305, "largest_force_left_ev_angstrom": 0.096, "structure_from_learned_potential": {"lattice_angstrom": [[9.228, 5.328, 0.0], [-9.228, 5.328, 0.0], [0.0, 0.0, 43.839]], "sites_fractional": [["Si", 0.9988, 0.5052, 0.6262], ["Si", 0.1647, 0.8383, 0.6246], ["Si", 0.9953, 0.0094, 0.6257], ["Si", 0.1675, 0.3411, 0.6227], ["Si", 0.3358, 0.6746, 0.6259], ["Si", 0.3325, 0.1743, 0.6262], ["Si", 0.5015, 0.5089, 0.626], ["Si", 0.6663, 0.8386, 0.6259], ["Si", 0.4985, 0.0062, 0.6263], ["Si", 0.6642, 0.3384, 0.6259], ["Si", 0.8318, 0.6699, 0.6255], ["Si", 0.8262, 0.1707, 0.6235], ["C", 0.1666, 0.6713, 0.6117], ["C", 0.3312, 0.0054, 0.6114], ["C", 0.1658, 0.1723, 0.6107], ["C", 0.3341, 0.5076, 0.6109], ["C", 0.5002, 0.8395, 0.6113], ["C", 0.4986, 0.3397, 0.6114], ["C", 0.6674, 0.6723, 0.6111], ["C", 0.8297, 0.0046, 0.6105], ["C", 0.662, 0.1713, 0.6105], ["C", 0.8327, 0.5034, 0.6112], ["C", 0.9982, 0.84, 0.6118], ["C", 0.9981, 0.3382, 0.6109], ["Si", 0.1667, 0.6674, 0.568], ["Si", 0.3331, 0.0011, 0.568], ["Si", 0.1667, 0.1673, 0.5676], ["Si", 0.3339, 0.5016, 0.5676], ["Si", 0.5001, 0.8345, 0.5681], ["Si", 0.4997, 0.3344, 0.5682], ["Si", 0.6668, 0.6674, 0.568], ["Si", 0.8324, 0.0003, 0.5677], ["Si", 0.6654, 0.1672, 0.5677], ["Si", 0.833, 0.5003, 0.568], ["Si", 0.9996, 0.8346, 0.5681], ["Si", 0.9995, 0.3343, 0.5676], ["C", 0.1667, 0.5, 0.5534], ["C", 0.3333, 0.8333, 0.5534], ["C", 0.1667, 1.0, 0.5534], ["C", 0.3333, 0.3333, 0.5534], ["C", 0.5, 0.6667, 0.5534], ["C", 0.5, 0.1667, 0.5534], ["C", 0.6667, 0.5, 0.5534], ["C", 0.8333, 0.8333, 0.5534], ["C", 0.6667, 1.0, 0.5534], ["C", 0.8333, 0.3333, 0.5534], ["C", 0.0, 0.6667, 0.5534], ["C", 0.0, 0.1667, 0.5534], ["Si", 0.1667, 0.5, 0.5102], ["Si", 0.3333, 0.8333, 0.5102], ["Si", 0.1667, 1.0, 0.5102], ["Si", 0.3333, 0.3333, 0.5102], ["Si", 0.5, 0.6667, 0.5102], ["Si", 0.5, 0.1667, 0.5102], ["Si", 0.6667, 0.5, 0.5102], ["Si", 0.8333, 0.8333, 0.5102], ["Si", 0.6667, 1.0, 0.5102], ["Si", 0.8333, 0.3333, 0.5102], ["Si", 0.0, 0.6667, 0.5102], ["Si", 0.0, 0.1667, 0.5102], ["C", 0.1667, 0.6667, 0.4959], ["C", 0.3333, 0.0, 0.4959], ["C", 0.1667, 0.1667, 0.4959], ["C", 0.3333, 0.5, 0.4959], ["C", 0.5, 0.8333, 0.4959], ["C", 0.5, 0.3333, 0.4959], ["C", 0.6667, 0.6667, 0.4959], ["C", 0.8333, 0.0, 0.4959], ["C", 0.6667, 0.1667, 0.4959], ["C", 0.8333, 0.5, 0.4959], ["C", 0.0, 0.8333, 0.4959], ["C", 0.0, 0.3333, 0.4959], ["Si", 0.1667, 0.6667, 0.4528], ["Si", 0.3333, 0.0, 0.4528], ["Si", 0.1667, 0.1667, 0.4528], ["Si", 0.3333, 0.5, 0.4528], ["Si", 0.5, 0.8333, 0.4528], ["Si", 0.5, 0.3333, 0.4528], ["Si", 0.6667, 0.6667, 0.4528], ["Si", 0.8333, 0.0, 0.4528], ["Si", 0.6667, 0.1667, 0.4528], ["Si", 0.8333, 0.5, 0.4528], ["Si", 0.0, 0.8333, 0.4528], ["Si", 0.0, 0.3333, 0.4528], ["C", 1.0, 0.5, 0.4386], ["C", 0.1667, 0.8333, 0.4386], ["C", 0.0, 0.0, 0.4386], ["C", 0.1667, 0.3333, 0.4386], ["C", 0.3333, 0.6667, 0.4386], ["C", 0.3333, 0.1667, 0.4386], ["C", 0.5, 0.5, 0.4386], ["C", 0.6667, 0.8333, 0.4386], ["C", 0.5, 1.0, 0.4386], ["C", 0.6667, 0.3333, 0.4386], ["C", 0.8333, 0.6667, 0.4386], ["C", 0.8333, 0.1667, 0.4386], ["Si", 1.0, 0.5, 0.3954], ["Si", 0.1667, 0.8333, 0.3954], ["Si", 0.0, 0.0, 0.3954], ["Si", 0.1667, 0.3333, 0.3954], ["Si", 0.3333, 0.6667, 0.3954], ["Si", 0.3333, 0.1667, 0.3954], ["Si", 0.5, 0.5, 0.3954], ["Si", 0.6667, 0.8333, 0.3954], ["Si", 0.5, 1.0, 0.3954], ["Si", 0.6667, 0.3333, 0.3954], ["Si", 0.8333, 0.6667, 0.3954], ["Si", 0.8333, 0.1667, 0.3954], ["C", 0.1667, 0.6667, 0.381], ["C", 0.3333, 0.0, 0.381], ["C", 0.1667, 0.1667, 0.381], ["C", 0.3333, 0.5, 0.381], ["C", 0.5, 0.8333, 0.381], ["C", 0.5, 0.3333, 0.381], ["C", 0.6667, 0.6667, 0.381], ["C", 0.8333, 0.0, 0.381], ["C", 0.6667, 0.1667, 0.381], ["C", 0.8333, 0.5, 0.381], ["C", 0.0, 0.8333, 0.381], ["C", 0.0, 0.3333, 0.381], ["H", 0.1667, 0.6667, 0.3566], ["H", 0.3333, 0.0, 0.3566], ["H", 0.1667, 0.1667, 0.3566], ["H", 0.3333, 0.5, 0.3566], ["H", 0.5, 0.8333, 0.3566], ["H", 0.5, 0.3333, 0.3566], ["H", 0.6667, 0.6667, 0.3566], ["H", 0.8333, 0.0, 0.3566], ["H", 0.6667, 0.1667, 0.3566], ["H", 0.8333, 0.5, 0.3566], ["H", 0.0, 0.8333, 0.3566], ["H", 0.0, 0.3333, 0.3566], ["Si", 0.9956, 0.4964, 0.0002], ["Si", 0.1676, 0.8352, 0.0], ["Si", 0.9959, 0.9972, 0.9992], ["Si", 0.1616, 0.3281, 0.0002], ["Si", 0.3314, 0.6592, 0.0006], ["Si", 0.3339, 0.1649, 0.9997], ["Si", 0.4968, 0.4959, 0.001], ["Si", 0.6648, 0.83, 0.9985], ["Si", 0.496, 0.9934, 0.9998], ["Si", 0.6656, 0.3321, 0.0007], ["Si", 0.8321, 0.6656, 0.9996], ["Si", 0.8304, 0.1625, 0.9994], ["C", 0.1651, 0.6649, 0.0129], ["C", 0.3329, 0.9983, 0.0146], ["C", 0.1644, 0.1623, 0.0135], ["C", 0.3298, 0.4943, 0.0151], ["C", 0.4979, 0.8284, 0.0141], ["C", 0.4991, 0.3311, 0.0145], ["C", 0.665, 0.6645, 0.0138], ["C", 0.8307, 0.997, 0.0138], ["C", 0.6638, 0.1631, 0.0136], ["C", 0.8316, 0.4993, 0.0146], ["C", 0.9991, 0.8324, 0.0138], ["C", 0.9959, 0.3303, 0.0145], ["Si", 0.1665, 0.6665, 0.0571], ["Si", 0.3333, 0.9998, 0.0575], ["Si", 0.1661, 0.1656, 0.0571], ["Si", 0.3328, 0.4992, 0.0578], ["Si", 0.5, 0.8325, 0.0572], ["Si", 0.4998, 0.3329, 0.0576], ["Si", 0.6665, 0.6667, 0.0572], ["Si", 0.8329, 0.9995, 0.0571], ["Si", 0.6662, 0.1659, 0.0572], ["Si", 0.833, 0.4999, 0.0576], ["Si", 0.9999, 0.8335, 0.0572], ["Si", 0.999, 0.3327, 0.0574], ["C", 0.1667, 0.5, 0.0717], ["C", 0.3333, 0.8333, 0.0717], ["C", 0.1667, 1.0, 0.0717], ["C", 0.3333, 0.3333, 0.0717], ["C", 0.5, 0.6667, 0.0717], ["C", 0.5, 0.1667, 0.0717], ["C", 0.6667, 0.5, 0.0717], ["C", 0.8333, 0.8333, 0.0717], ["C", 0.6667, 1.0, 0.0717], ["C", 0.8333, 0.3333, 0.0717], ["C", 0.0, 0.6667, 0.0717], ["C", 0.0, 0.1667, 0.0717], ["Si", 0.1667, 0.5, 0.1149], ["Si", 0.3333, 0.8333, 0.1149], ["Si", 0.1667, 1.0, 0.1149], ["Si", 0.3333, 0.3333, 0.1149], ["Si", 0.5, 0.6667, 0.1149], ["Si", 0.5, 0.1667, 0.1149], ["Si", 0.6667, 0.5, 0.1149], ["Si", 0.8333, 0.8333, 0.1149], ["Si", 0.6667, 1.0, 0.1149], ["Si", 0.8333, 0.3333, 0.1149], ["Si", 0.0, 0.6667, 0.1149], ["Si", 0.0, 0.1667, 0.1149], ["C", 0.1667, 0.6667, 0.1293], ["C", 0.3333, 0.0, 0.1293], ["C", 0.1667, 0.1667, 0.1293], ["C", 0.3333, 0.5, 0.1293], ["C", 0.5, 0.8333, 0.1293], ["C", 0.5, 0.3333, 0.1293], ["C", 0.6667, 0.6667, 0.1293], ["C", 0.8333, 0.0, 0.1293], ["C", 0.6667, 0.1667, 0.1293], ["C", 0.8333, 0.5, 0.1293], ["C", 0.0, 0.8333, 0.1293], ["C", 0.0, 0.3333, 0.1293], ["Si", 0.1667, 0.6667, 0.1723], ["Si", 0.3333, 0.0, 0.1723], ["Si", 0.1667, 0.1667, 0.1723], ["Si", 0.3333, 0.5, 0.1723], ["Si", 0.5, 0.8333, 0.1723], ["Si", 0.5, 0.3333, 0.1723], ["Si", 0.6667, 0.6667, 0.1723], ["Si", 0.8333, 0.0, 0.1723], ["Si", 0.6667, 0.1667, 0.1723], ["Si", 0.8333, 0.5, 0.1723], ["Si", 0.0, 0.8333, 0.1723], ["Si", 0.0, 0.3333, 0.1723], ["C", 1.0, 0.5, 0.1865], ["C", 0.1667, 0.8333, 0.1865], ["C", 0.0, 0.0, 0.1865], ["C", 0.1667, 0.3333, 0.1865], ["C", 0.3333, 0.6667, 0.1865], ["C", 0.3333, 0.1667, 0.1865], ["C", 0.5, 0.5, 0.1865], ["C", 0.6667, 0.8333, 0.1865], ["C", 0.5, 1.0, 0.1865], ["C", 0.6667, 0.3333, 0.1865], ["C", 0.8333, 0.6667, 0.1865], ["C", 0.8333, 0.1667, 0.1865], ["Si", 1.0, 0.5, 0.2297], ["Si", 0.1667, 0.8333, 0.2297], ["Si", 0.0, 0.0, 0.2297], ["Si", 0.1667, 0.3333, 0.2297], ["Si", 0.3333, 0.6667, 0.2297], ["Si", 0.3333, 0.1667, 0.2297], ["Si", 0.5, 0.5, 0.2297], ["Si", 0.6667, 0.8333, 0.2297], ["Si", 0.5, 1.0, 0.2297], ["Si", 0.6667, 0.3333, 0.2297], ["Si", 0.8333, 0.6667, 0.2297], ["Si", 0.8333, 0.1667, 0.2297], ["C", 0.1667, 0.6667, 0.2441], ["C", 0.3333, 0.0, 0.2441], ["C", 0.1667, 0.1667, 0.2441], ["C", 0.3333, 0.5, 0.2441], ["C", 0.5, 0.8333, 0.2441], ["C", 0.5, 0.3333, 0.2441], ["C", 0.6667, 0.6667, 0.2441], ["C", 0.8333, 0.0, 0.2441], ["C", 0.6667, 0.1667, 0.2441], ["C", 0.8333, 0.5, 0.2441], ["C", 0.0, 0.8333, 0.2441], ["C", 0.0, 0.3333, 0.2441], ["H", 0.1667, 0.6667, 0.2685], ["H", 0.3333, 0.0, 0.2685], ["H", 0.1667, 0.1667, 0.2685], ["H", 0.3333, 0.5, 0.2685], ["H", 0.5, 0.8333, 0.2685], ["H", 0.5, 0.3333, 0.2685], ["H", 0.6667, 0.6667, 0.2685], ["H", 0.8333, 0.0, 0.2685], ["H", 0.6667, 0.1667, 0.2685], ["H", 0.8333, 0.5, 0.2685], ["H", 0.0, 0.8333, 0.2685], ["H", 0.0, 0.3333, 0.2685], ["Hf", 0.529, 0.7029, 0.8115], ["O", 0.8379, 0.6633, 0.6628], ["O", 0.1773, 0.5004, 0.9106], ["O", 0.1617, 0.8364, 0.6637], ["O", 0.6425, 0.9498, 0.9045], ["Hf", 0.7592, 0.0694, 0.8094], ["Hf", 0.6663, 0.3232, 0.8783], ["N", 0.8376, 0.6677, 0.9601], ["O", 0.1723, 0.0003, 0.9104], ["O", 0.366, 0.4892, 0.8372], ["O", 0.345, 0.1628, 0.9626], ["O", 0.6479, 0.1727, 0.7931], ["Hf", 0.999, 0.3335, 0.9349], ["O", 0.031, 0.4502, 0.7835], ["O", 0.0991, 0.0135, 0.762], ["O", 0.07, 0.7505, 0.7878], ["Hf", 0.0011, 0.5772, 0.818], ["O", 0.5835, 0.8875, 0.7859], ["O", 0.3129, 0.3262, 0.8987], ["O", 0.0031, 0.3221, 0.7263], ["O", 0.761, 0.899, 0.8268], ["O", 0.4873, 0.8384, 0.7208], ["Zn", 0.3215, 0.7904, 0.8082], ["Zn", 0.6567, 0.648, 0.939], ["N", 0.2062, 0.3195, 0.7716], ["Hf", 0.8159, 0.3108, 0.7564], ["O", 0.8187, 0.4902, 0.7256], ["O", 0.8572, 0.8469, 0.9048], ["O", 0.9808, 0.4868, 0.9623], ["O", 0.1637, 0.6787, 0.7266], ["O", 0.1673, 0.3478, 0.6618], ["Hf", 0.3485, 0.0255, 0.9324], ["Hf", 0.8489, 0.8281, 0.8569], ["Hf", 0.9891, 0.2095, 0.684], ["O", 0.9717, 0.2164, 0.8252], ["Hf", 0.1858, 0.4101, 0.8132], ["O", 0.2725, 0.1367, 0.8076], ["Hf", 0.1514, 0.9154, 0.8244], ["N", 0.659, 0.4817, 0.9031], ["O", 0.6564, 0.3321, 0.6631], ["Hf", 0.8217, 0.9961, 0.93], ["N", 0.4884, 0.0107, 0.6654], ["Hf", 0.1616, 0.8557, 0.75], ["N", 0.3169, 0.6164, 0.7888], ["N", 0.9717, 0.1751, 0.8998], ["Hf", 0.4856, 0.4774, 0.8744], ["N", 0.6637, 0.8291, 0.959], ["O", 0.4873, 0.6277, 0.909], ["Hf", 0.7048, 0.5287, 0.8201], ["Hf", 0.5434, 0.6953, 0.695], ["Hf", 0.9212, 0.2784, 0.8663], ["N", 0.3288, 0.1803, 0.6661], ["Hf", 0.4796, 0.8052, 0.9348], ["O", 0.825, 0.4273, 0.8431], ["Hf", 0.0234, 0.1562, 0.7539], ["O", 0.6247, 0.6054, 0.7867], ["N", 0.4867, 0.9814, 0.9603], ["O", 0.6748, 0.3368, 0.9627], ["N", 0.3511, 0.9646, 0.7804], ["Hf", 0.4985, 0.9601, 0.8721], ["O", 0.634, 0.6489, 0.8483], ["Hf", 0.8176, 0.4972, 0.933], ["Zn", 0.1304, 0.1368, 0.8891], ["Hf", 0.162, 0.6578, 0.8858], ["O", 0.3361, 0.6452, 0.9627], ["Hf", 0.9456, 0.6226, 0.6932], ["O", 0.8238, 0.1785, 0.661], ["O", 0.5057, 0.3234, 0.7798], ["N", 0.1727, 0.7468, 0.8426], ["O", 0.0042, 0.6695, 0.9086], ["N", 0.9963, 0.034, 0.6647], ["Hf", 0.6472, 0.4929, 0.7487], ["O", 0.4609, 0.3306, 0.7233], ["N", 0.8304, 0.1207, 0.7659], ["O", 0.981, 0.9849, 0.9608], ["O", 0.1728, 0.8542, 0.9619], ["N", 0.1548, 0.327, 0.9616], ["O", 0.0592, 0.9919, 0.8536], ["O", 0.4737, 0.8129, 0.8422], ["Zn", 0.658, 0.1597, 0.9432], ["N", 0.34, 0.8348, 0.9042], ["Hf", 0.2037, 0.5257, 0.7486], ["O", 0.0017, 0.5135, 0.6639], ["Hf", 0.3434, 0.3641, 0.6896], ["O", 0.3466, 0.6897, 0.6638], ["N", 0.9027, 0.7073, 0.8321], ["Hf", 0.4753, 0.1761, 0.8148], ["O", 0.7013, 0.1386, 0.8539], ["O", 0.789, 0.4745, 0.7831], ["N", 0.5405, 0.3501, 0.8454], ["O", 0.6566, 0.6494, 0.7234], ["N", 0.4934, 0.5209, 0.665], ["Hf", 0.5305, 0.9967, 0.7547], ["Hf", 0.3431, 0.8453, 0.6908], ["O", 0.0918, 0.4751, 0.8496], ["Hf", 0.3211, 0.4523, 0.9344], ["N", 0.6398, 0.1901, 0.7304], ["Hf", 0.3121, 0.1988, 0.7611], ["O", 0.6647, 0.8339, 0.6632], ["O", 0.3775, 0.0253, 0.8474], ["N", 0.8307, 0.1586, 0.9595], ["O", 0.5257, 0.1422, 0.904], ["N", 0.85, 0.356, 0.904], ["O", 0.3398, 0.5234, 0.7172], ["Hf", 0.0076, 0.8353, 0.9336], ["O", 0.017, 0.8191, 0.7146], ["Hf", 0.5195, 0.1832, 0.6925], ["Hf", 0.1443, 0.0045, 0.6884], ["O", 0.1435, 0.1759, 0.7139], ["O", 0.4896, 0.4916, 0.9633], ["N", 0.3222, 0.0056, 0.7183]]}, "structure_after_r2scan": {"lattice_angstrom": [[9.228, 5.328, 0.0], [-9.228, 5.328, 0.0], [0.0, 0.0, 43.839]], "sites_fractional": [["Si", 1.0, 0.5035, 0.6259], ["Si", 0.1661, 0.836, 0.6244], ["Si", 0.9964, 0.0067, 0.6256], ["Si", 0.168, 0.3387, 0.6228], ["Si", 0.3363, 0.6721, 0.6255], ["Si", 0.3337, 0.1717, 0.626], ["Si", 0.5021, 0.5063, 0.6257], ["Si", 0.6672, 0.8364, 0.6257], ["Si", 0.4997, 0.0039, 0.6261], ["Si", 0.6658, 0.3365, 0.6256], ["Si", 0.8326, 0.6679, 0.6253], ["Si", 0.8282, 0.1691, 0.6235], ["C", 0.1675, 0.6695, 0.6114], ["C", 0.3323, 0.0033, 0.6112], ["C", 0.1668, 0.1705, 0.6106], ["C", 0.3344, 0.5053, 0.6107], ["C", 0.5012, 0.8374, 0.6111], ["C", 0.5, 0.3377, 0.6113], ["C", 0.6683, 0.6705, 0.611], ["C", 0.8305, 0.0027, 0.6105], ["C", 0.6639, 0.1698, 0.6105], ["C", 0.8335, 0.5019, 0.6111], ["C", 0.9993, 0.8377, 0.6117], ["C", 0.9994, 0.3368, 0.6108], ["Si", 0.1669, 0.667, 0.5679], ["Si", 0.3333, 0.0007, 0.568], ["Si", 0.1669, 0.167, 0.5677], ["Si", 0.3338, 0.5011, 0.5676], ["Si", 0.5003, 0.8342, 0.568], ["Si", 0.4999, 0.334, 0.5681], ["Si", 0.6669, 0.667, 0.568], ["Si", 0.8325, 0.9999, 0.5677], ["Si", 0.6656, 0.1667, 0.5677], ["Si", 0.8331, 0.4999, 0.568], ["Si", 0.9998, 0.8343, 0.5681], ["Si", 0.9997, 0.3341, 0.5675], ["C", 0.1667, 0.5, 0.5534], ["C", 0.3333, 0.8333, 0.5534], ["C", 0.1667, 1.0, 0.5534], ["C", 0.3333, 0.3333, 0.5534], ["C", 0.5, 0.6667, 0.5534], ["C", 0.5, 0.1667, 0.5534], ["C", 0.6667, 0.5, 0.5534], ["C", 0.8333, 0.8333, 0.5534], ["C", 0.6667, 1.0, 0.5534], ["C", 0.8333, 0.3333, 0.5534], ["C", 0.0, 0.6667, 0.5534], ["C", 0.0, 0.1667, 0.5534], ["Si", 0.1667, 0.5, 0.5102], ["Si", 0.3333, 0.8333, 0.5102], ["Si", 0.1667, 1.0, 0.5102], ["Si", 0.3333, 0.3333, 0.5102], ["Si", 0.5, 0.6667, 0.5102], ["Si", 0.5, 0.1667, 0.5102], ["Si", 0.6667, 0.5, 0.5102], ["Si", 0.8333, 0.8333, 0.5102], ["Si", 0.6667, 1.0, 0.5102], ["Si", 0.8333, 0.3333, 0.5102], ["Si", 0.0, 0.6667, 0.5102], ["Si", 0.0, 0.1667, 0.5102], ["C", 0.1667, 0.6667, 0.4959], ["C", 0.3333, 0.0, 0.4959], ["C", 0.1667, 0.1667, 0.4959], ["C", 0.3333, 0.5, 0.4959], ["C", 0.5, 0.8333, 0.4959], ["C", 0.5, 0.3333, 0.4959], ["C", 0.6667, 0.6667, 0.4959], ["C", 0.8333, 0.0, 0.4959], ["C", 0.6667, 0.1667, 0.4959], ["C", 0.8333, 0.5, 0.4959], ["C", 0.0, 0.8333, 0.4959], ["C", 0.0, 0.3333, 0.4959], ["Si", 0.1667, 0.6667, 0.4528], ["Si", 0.3333, 0.0, 0.4528], ["Si", 0.1667, 0.1667, 0.4528], ["Si", 0.3333, 0.5, 0.4528], ["Si", 0.5, 0.8333, 0.4528], ["Si", 0.5, 0.3333, 0.4528], ["Si", 0.6667, 0.6667, 0.4528], ["Si", 0.8333, 0.0, 0.4528], ["Si", 0.6667, 0.1667, 0.4528], ["Si", 0.8333, 0.5, 0.4528], ["Si", 0.0, 0.8333, 0.4528], ["Si", 0.0, 0.3333, 0.4528], ["C", 1.0, 0.5, 0.4386], ["C", 0.1667, 0.8333, 0.4386], ["C", 0.0, 0.0, 0.4386], ["C", 0.1667, 0.3333, 0.4386], ["C", 0.3333, 0.6667, 0.4386], ["C", 0.3333, 0.1667, 0.4386], ["C", 0.5, 0.5, 0.4386], ["C", 0.6667, 0.8333, 0.4386], ["C", 0.5, 1.0, 0.4386], ["C", 0.6667, 0.3333, 0.4386], ["C", 0.8333, 0.6667, 0.4386], ["C", 0.8333, 0.1667, 0.4386], ["Si", 1.0, 0.5, 0.3954], ["Si", 0.1667, 0.8333, 0.3954], ["Si", 0.0, 0.0, 0.3954], ["Si", 0.1667, 0.3333, 0.3954], ["Si", 0.3333, 0.6667, 0.3954], ["Si", 0.3333, 0.1667, 0.3954], ["Si", 0.5, 0.5, 0.3954], ["Si", 0.6667, 0.8333, 0.3954], ["Si", 0.5, 1.0, 0.3954], ["Si", 0.6667, 0.3333, 0.3954], ["Si", 0.8333, 0.6667, 0.3954], ["Si", 0.8333, 0.1667, 0.3954], ["C", 0.1667, 0.6667, 0.381], ["C", 0.3333, 0.0, 0.381], ["C", 0.1667, 0.1667, 0.381], ["C", 0.3333, 0.5, 0.381], ["C", 0.5, 0.8333, 0.381], ["C", 0.5, 0.3333, 0.381], ["C", 0.6667, 0.6667, 0.381], ["C", 0.8333, 0.0, 0.381], ["C", 0.6667, 0.1667, 0.381], ["C", 0.8333, 0.5, 0.381], ["C", 0.0, 0.8333, 0.381], ["C", 0.0, 0.3333, 0.381], ["H", 0.1667, 0.6667, 0.3566], ["H", 0.3333, 0.0, 0.3566], ["H", 0.1667, 0.1667, 0.3566], ["H", 0.3333, 0.5, 0.3566], ["H", 0.5, 0.8333, 0.3566], ["H", 0.5, 0.3333, 0.3566], ["H", 0.6667, 0.6667, 0.3566], ["H", 0.8333, 0.0, 0.3566], ["H", 0.6667, 0.1667, 0.3566], ["H", 0.8333, 0.5, 0.3566], ["H", 0.0, 0.8333, 0.3566], ["H", 0.0, 0.3333, 0.3566], ["Si", 0.9975, 0.4948, 0.0002], ["Si", 0.1698, 0.8343, 0.0001], ["Si", 0.9982, 0.9959, 0.9993], ["Si", 0.1648, 0.3276, 0.0001], ["Si", 0.3334, 0.658, 0.0006], ["Si", 0.3361, 0.1641, 0.9997], ["Si", 0.4994, 0.4952, 0.0012], ["Si", 0.6671, 0.8293, 0.9988], ["Si", 0.4974, 0.9921, 0.9997], ["Si", 0.6675, 0.3307, 0.0005], ["Si", 0.8344, 0.664, 0.9995], ["Si", 0.8335, 0.1616, 0.9993], ["C", 0.1668, 0.6638, 0.0128], ["C", 0.3346, 0.9976, 0.0147], ["C", 0.1665, 0.1613, 0.0135], ["C", 0.3322, 0.4938, 0.0152], ["C", 0.4994, 0.8275, 0.0142], ["C", 0.5011, 0.3302, 0.0145], ["C", 0.6673, 0.6637, 0.0139], ["C", 0.8332, 0.9963, 0.014], ["C", 0.6659, 0.1621, 0.0135], ["C", 0.8335, 0.4977, 0.0145], ["C", 0.0011, 0.8311, 0.0138], ["C", 0.9986, 0.3297, 0.0144], ["Si", 0.1667, 0.6662, 0.057], ["Si", 0.3335, 0.9997, 0.0575], ["Si", 0.1664, 0.1654, 0.057], ["Si", 0.3331, 0.4989, 0.0578], ["Si", 0.5001, 0.8323, 0.0572], ["Si", 0.5001, 0.3326, 0.0575], ["Si", 0.6669, 0.6665, 0.0572], ["Si", 0.8332, 0.9994, 0.0571], ["Si", 0.6665, 0.1657, 0.0571], ["Si", 0.8332, 0.4997, 0.0575], ["Si", 0.0002, 0.8332, 0.0572], ["Si", 0.9994, 0.3324, 0.0573], ["C", 0.1667, 0.5, 0.0717], ["C", 0.3333, 0.8333, 0.0717], ["C", 0.1667, 1.0, 0.0717], ["C", 0.3333, 0.3333, 0.0717], ["C", 0.5, 0.6667, 0.0717], ["C", 0.5, 0.1667, 0.0717], ["C", 0.6667, 0.5, 0.0717], ["C", 0.8333, 0.8333, 0.0717], ["C", 0.6667, 1.0, 0.0717], ["C", 0.8333, 0.3333, 0.0717], ["C", 0.0, 0.6667, 0.0717], ["C", 0.0, 0.1667, 0.0717], ["Si", 0.1667, 0.5, 0.1149], ["Si", 0.3333, 0.8333, 0.1149], ["Si", 0.1667, 1.0, 0.1149], ["Si", 0.3333, 0.3333, 0.1149], ["Si", 0.5, 0.6667, 0.1149], ["Si", 0.5, 0.1667, 0.1149], ["Si", 0.6667, 0.5, 0.1149], ["Si", 0.8333, 0.8333, 0.1149], ["Si", 0.6667, 1.0, 0.1149], ["Si", 0.8333, 0.3333, 0.1149], ["Si", 0.0, 0.6667, 0.1149], ["Si", 0.0, 0.1667, 0.1149], ["C", 0.1667, 0.6667, 0.1293], ["C", 0.3333, 0.0, 0.1293], ["C", 0.1667, 0.1667, 0.1293], ["C", 0.3333, 0.5, 0.1293], ["C", 0.5, 0.8333, 0.1293], ["C", 0.5, 0.3333, 0.1293], ["C", 0.6667, 0.6667, 0.1293], ["C", 0.8333, 0.0, 0.1293], ["C", 0.6667, 0.1667, 0.1293], ["C", 0.8333, 0.5, 0.1293], ["C", 0.0, 0.8333, 0.1293], ["C", 0.0, 0.3333, 0.1293], ["Si", 0.1667, 0.6667, 0.1723], ["Si", 0.3333, 0.0, 0.1723], ["Si", 0.1667, 0.1667, 0.1723], ["Si", 0.3333, 0.5, 0.1723], ["Si", 0.5, 0.8333, 0.1723], ["Si", 0.5, 0.3333, 0.1723], ["Si", 0.6667, 0.6667, 0.1723], ["Si", 0.8333, 0.0, 0.1723], ["Si", 0.6667, 0.1667, 0.1723], ["Si", 0.8333, 0.5, 0.1723], ["Si", 0.0, 0.8333, 0.1723], ["Si", 0.0, 0.3333, 0.1723], ["C", 1.0, 0.5, 0.1865], ["C", 0.1667, 0.8333, 0.1865], ["C", 0.0, 0.0, 0.1865], ["C", 0.1667, 0.3333, 0.1865], ["C", 0.3333, 0.6667, 0.1865], ["C", 0.3333, 0.1667, 0.1865], ["C", 0.5, 0.5, 0.1865], ["C", 0.6667, 0.8333, 0.1865], ["C", 0.5, 1.0, 0.1865], ["C", 0.6667, 0.3333, 0.1865], ["C", 0.8333, 0.6667, 0.1865], ["C", 0.8333, 0.1667, 0.1865], ["Si", 1.0, 0.5, 0.2297], ["Si", 0.1667, 0.8333, 0.2297], ["Si", 0.0, 0.0, 0.2297], ["Si", 0.1667, 0.3333, 0.2297], ["Si", 0.3333, 0.6667, 0.2297], ["Si", 0.3333, 0.1667, 0.2297], ["Si", 0.5, 0.5, 0.2297], ["Si", 0.6667, 0.8333, 0.2297], ["Si", 0.5, 1.0, 0.2297], ["Si", 0.6667, 0.3333, 0.2297], ["Si", 0.8333, 0.6667, 0.2297], ["Si", 0.8333, 0.1667, 0.2297], ["C", 0.1667, 0.6667, 0.2441], ["C", 0.3333, 0.0, 0.2441], ["C", 0.1667, 0.1667, 0.2441], ["C", 0.3333, 0.5, 0.2441], ["C", 0.5, 0.8333, 0.2441], ["C", 0.5, 0.3333, 0.2441], ["C", 0.6667, 0.6667, 0.2441], ["C", 0.8333, 0.0, 0.2441], ["C", 0.6667, 0.1667, 0.2441], ["C", 0.8333, 0.5, 0.2441], ["C", 0.0, 0.8333, 0.2441], ["C", 0.0, 0.3333, 0.2441], ["H", 0.1667, 0.6667, 0.2685], ["H", 0.3333, 0.0, 0.2685], ["H", 0.1667, 0.1667, 0.2685], ["H", 0.3333, 0.5, 0.2685], ["H", 0.5, 0.8333, 0.2685], ["H", 0.5, 0.3333, 0.2685], ["H", 0.6667, 0.6667, 0.2685], ["H", 0.8333, 0.0, 0.2685], ["H", 0.6667, 0.1667, 0.2685], ["H", 0.8333, 0.5, 0.2685], ["H", 0.0, 0.8333, 0.2685], ["H", 0.0, 0.3333, 0.2685], ["Hf", 0.5376, 0.6962, 0.8111], ["O", 0.8381, 0.6611, 0.6626], ["O", 0.1857, 0.4982, 0.9111], ["O", 0.1642, 0.8333, 0.6633], ["O", 0.6467, 0.9457, 0.9048], ["Hf", 0.7649, 0.0623, 0.8093], ["Hf", 0.6729, 0.3183, 0.878], ["N", 0.8413, 0.6658, 0.96], ["O", 0.1773, 0.9971, 0.9104], ["O", 0.3772, 0.4846, 0.8365], ["O", 0.3496, 0.1626, 0.9626], ["O", 0.653, 0.1655, 0.7928], ["Hf", 0.0045, 0.3315, 0.935], ["O", 0.04, 0.4465, 0.7835], ["O", 0.1045, 0.0071, 0.7613], ["O", 0.0809, 0.7471, 0.7885], ["Hf", 0.0139, 0.5736, 0.8182], ["O", 0.5889, 0.8793, 0.786], ["O", 0.3212, 0.3237, 0.8983], ["O", 0.0089, 0.3166, 0.7268], ["O", 0.7765, 0.8952, 0.8254], ["O", 0.4915, 0.8332, 0.7201], ["Zn", 0.3339, 0.7881, 0.8075], ["Zn", 0.6639, 0.651, 0.9395], ["N", 0.2128, 0.3119, 0.7715], ["Hf", 0.8199, 0.3046, 0.7561], ["O", 0.8194, 0.4836, 0.725], ["O", 0.8633, 0.8453, 0.9048], ["O", 0.9832, 0.4827, 0.9623], ["O", 0.1693, 0.6731, 0.7268], ["O", 0.1671, 0.3423, 0.6617], ["Hf", 0.3547, 0.0265, 0.9325], ["Hf", 0.8595, 0.8261, 0.8568], ["Hf", 0.9917, 0.203, 0.6844], ["O", 0.9774, 0.2115, 0.8246], ["Hf", 0.1964, 0.4065, 0.8126], ["O", 0.2806, 0.1293, 0.8067], ["Hf", 0.1615, 0.9104, 0.8251], ["N", 0.6644, 0.4758, 0.9024], ["O", 0.6599, 0.3299, 0.6629], ["Hf", 0.826, 0.9931, 0.93], ["N", 0.4898, 0.0065, 0.6653], ["Hf", 0.1654, 0.8486, 0.75], ["N", 0.3261, 0.6095, 0.7884], ["N", 0.9773, 0.1724, 0.8999], ["Hf", 0.4949, 0.477, 0.8744], ["N", 0.6678, 0.8286, 0.9592], ["O", 0.4933, 0.6242, 0.9091], ["Hf", 0.7186, 0.5272, 0.8201], ["Hf", 0.5465, 0.6906, 0.6946], ["Hf", 0.9293, 0.2752, 0.8657], ["N", 0.3304, 0.1753, 0.666], ["Hf", 0.4822, 0.8021, 0.9353], ["O", 0.8358, 0.4237, 0.8427], ["Hf", 0.0282, 0.1498, 0.7542], ["O", 0.6354, 0.6015, 0.7868], ["N", 0.4896, 0.9786, 0.9603], ["O", 0.6781, 0.3348, 0.9627], ["N", 0.3583, 0.9566, 0.7798], ["Hf", 0.5052, 0.9545, 0.872], ["O", 0.6461, 0.6469, 0.8483], ["Hf", 0.8215, 0.4946, 0.9331], ["Zn", 0.1377, 0.1357, 0.8889], ["Hf", 0.167, 0.6528, 0.8865], ["O", 0.3405, 0.6432, 0.963], ["Hf", 0.9442, 0.6173, 0.6925], ["O", 0.8302, 0.1769, 0.6609], ["O", 0.5112, 0.3174, 0.7789], ["N", 0.1854, 0.7424, 0.843], ["O", 0.011, 0.6688, 0.9091], ["N", 0.9997, 0.03, 0.6646], ["Hf", 0.6519, 0.4889, 0.7486], ["O", 0.4651, 0.3262, 0.7227], ["N", 0.8324, 0.1133, 0.7654], ["O", 0.9841, 0.9824, 0.961], ["O", 0.177, 0.8537, 0.9621], ["N", 0.1612, 0.3265, 0.9615], ["O", 0.0692, 0.9896, 0.8535], ["O", 0.4877, 0.8102, 0.8422], ["Zn", 0.6628, 0.1559, 0.9435], ["N", 0.3452, 0.8315, 0.9042], ["Hf", 0.2082, 0.5201, 0.7482], ["O", 0.0031, 0.5113, 0.6635], ["Hf", 0.3454, 0.3587, 0.6892], ["O", 0.3467, 0.6857, 0.6634], ["N", 0.915, 0.7047, 0.8326], ["Hf", 0.4836, 0.1747, 0.8145], ["O", 0.7091, 0.1335, 0.8539], ["O", 0.7954, 0.469, 0.7827], ["N", 0.5519, 0.349, 0.8448], ["O", 0.6588, 0.6445, 0.7233], ["N", 0.4937, 0.5153, 0.6646], ["Hf", 0.5394, 0.9904, 0.7543], ["Hf", 0.3455, 0.8402, 0.6904], ["O", 0.1027, 0.4706, 0.8496], ["Hf", 0.3286, 0.4474, 0.9345], ["N", 0.6451, 0.1835, 0.7298], ["Hf", 0.3185, 0.1914, 0.7601], ["O", 0.6657, 0.8302, 0.663], ["O", 0.388, 0.0229, 0.8469], ["N", 0.8358, 0.1565, 0.9594], ["O", 0.5318, 0.1384, 0.9038], ["N", 0.8603, 0.3578, 0.9034], ["O", 0.3433, 0.5181, 0.7167], ["Hf", 0.0135, 0.834, 0.9338], ["O", 0.0207, 0.8125, 0.7145], ["Hf", 0.5253, 0.1808, 0.6922], ["Hf", 0.1466, 0.9991, 0.6885], ["O", 0.146, 0.17, 0.7138], ["O", 0.4951, 0.491, 0.9636], ["N", 0.3254, 0.0011, 0.718]]}, "definitions": "The barrier for holes is the channel's valence edge less the insulator's, and that for electrons is the insulator's conduction edge less the channel's. By our own rule, the glass's valence edge passes over one filled level for every 20 anions, which in oxides usually puts it 0.2 to 0.7 eV under the highest, and with nitrogen can put it further. Its conduction edge passes over up to as many empty levels that are spread over fewer than ten atoms.", "run_times": ["r²SCAN and HSE06 on the channel's crystal (8 atoms): 8 s on 16 vCPUs (Intel Xeon).", "melt, quench and vibrations of the glass with PET-MAD, 6 runs (106 atoms): 1,632 to 2,166 s each on 4 vCPUs (AMD EPYC).", "r²SCAN relaxation of the glass in the DFT code, 6 runs (106 atoms): 338 to 755 s each on 16 vCPUs (Intel Xeon).", "levels of the glass in the DFT code, once with HSE06 and twice with dielectric-dependent PBE0, 6 runs (106 atoms): 759 to 1,312 s each on 16 vCPUs (Intel Xeon).", "melt and quench of the insulator on the channel with PET-MAD, 10 runs (279 atoms): 999 to 1,825 s each on 16 vCPUs (AMD EPYC).", "r²SCAN relaxation of the stack in the DFT code, 10 runs (375 atoms): 282 to 526 s each on 16 vCPUs (Intel Xeon)."]}